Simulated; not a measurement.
{"formula": "CuMn4GaSe8", "space_group": "F-43m", "property": "relaxed structure and formation energy", "method": {"name": "r²SCAN", "program": "dft", "known_error": "On magnetic metals in our tests, it missed measured formation enthalpies by 0.08 eV per atom and volumes by 2% on average. Its competing phases and elements may have used any of our builds. Put on one zero, their energies agreed within 0.13 meV per atom in nine of ten, but about one magnetic run in fifty ended in another state."}, "notes": ["A learned potential took the relaxation's first steps, and DFT finished it. No distortion of lower symmetry was looked for, except any that an order of spins or orbitals brings, so the crystal may be unstable against one.", "The hull is built from a list of measured and predicted phases of these elements, in the same method. Most of those were relaxed by a learned potential and then loosely by DFT, which in a few left the potential's cell as it was.", "In our tests the cohesive energies of 22 transition metals missed by 0.4 eV per atom on average, and a compound carries its elements' errors in proportion.", "The states at the Fermi level are averaged over about 0.1 eV.", "A label such as Se1 counts that element's sites, in the structure's order.", "Our list of phases has no other structure of this formula, so none was compared.", "Without a U, r²SCAN can turn an insulating sulfide or selenide with moments into a metal, as r²SCAN did GaV₄S₈ in our tests, though most such metals had no gap in HSE06 either.", "r²SCAN can give a metal moments that are too large, or that the real one lacks, and can choose the wrong order."], "caution": "Some of these results are doubtful; see the notes after them.", "values": {"formation_energy_eV_per_atom": -0.709, "energy_above_hull_meV_per_atom": 20, "cohesive_energy_eV_per_atom": 3.56, "band_gap_eV": 0.0, "states_at_fermi_level_per_eV_per_atom": 0.37, "unenhanced_sommerfeld_coefficient_mJ_per_K2_per_mol_of_atoms": 0.88, "density_g_per_cm3": 5.47, "volume_Å3_per_atom": 21.34, "magnetic_order": "ferromagnetic", "kind_of_order_is_decided_in_this_method": true, "net_moment_μB_per_formula_unit": 15.98, "dimensions_of_bonding": 3, "is_polar": false, "nearest_neighbours_Å": {"Cu–Se": 2.39, "Ga–Se": 2.44, "Mn–Se": 2.56}, "neighbours": {"Cu": "4 Se at 2.39 Å [CuSe₄ tetrahedron]", "Mn": "6 Se (3 at 2.56 and 3 at 2.62 Å) [MnSe₆ octahedron, angles 84 to 93°]", "Ga": "4 Se at 2.44 Å [GaSe₄ tetrahedron]", "Se1": "1 Ga at 2.44 Å and 3 Mn at 2.62 Å", "Se2": "1 Cu at 2.39 Å and 3 Mn at 2.56 Å"}, "shortest_distances_of_other_pairs_Å": {"Mn–Mn": 3.62}, "lowest_mixture_of_other_formulas": [{"formula": "CuMn2Se4", "space_group": "Fd-3m", "share_of_atoms": 0.5, "formation_energy_eV_per_atom": -0.651, "structure_is_by_analogy": true}, {"formula": "MnGa2Se4", "space_group": "I-4", "share_of_atoms": 0.25, "formation_energy_eV_per_atom": -0.787, "structure_is_from": "the Materials Project"}, {"formula": "MnSe", "space_group": "F-43m", "share_of_atoms": 0.143, "formation_energy_eV_per_atom": -0.94, "structure_is_from": "the Materials Project"}, {"formula": "MnSe2", "space_group": "P-3m1", "share_of_atoms": 0.107, "formation_energy_eV_per_atom": -0.675, "structure_is_by_analogy": true}], "energy_above_that_mixture_meV_per_atom": 20}, "structure": {"cell": {"a": 10.613}, "sites": [["Cu", "4a", 0, 0, 0], ["Mn", "16e", 0.6293, 0.6293, 0.6293], ["Ga", "4c", 0.25, 0.25, 0.25], ["Se", "16e", 0.3826, 0.3826, 0.3826], ["Se", "16e", 0.8701, 0.8701, 0.8701]], "relaxed_in": "r²SCAN", "before_relaxation": {"source": "a calculated one, made by putting other elements into a structure from the Materials Project or the Crystallography Open Database and relaxing it with the learned potential PET-OMat", "space_group": "F-43m", "cell": {"a": 10.632}, "sites": [["Cu", "4a", 0, 0, 0], ["Mn", "16e", 0.6292, 0.6292, 0.6292], ["Ga", "4c", 0.25, 0.25, 0.25], ["Se", "16e", 0.3851, 0.3851, 0.3851], ["Se", "16e", 0.869, 0.869, 0.869]]}}, "notes_on_the_results": {"notes": ["Through its 4 Se, Cu shares corners with 12 Mn. Through its 6 Se, Mn shares edges with 6 Mn, and corners with 3 Cu and 3 Ga. Through its 4 Se, Ga shares corners with 12 Mn.", "The formation energy is relative to fcc Cu, antiferromagnetic δ-Mn (lower in r²SCAN than its usual form), α-Ga and trigonal Se.", "The MnSe in the mixture lies 40 meV per atom below its usual form, which is in space group Fm-3m (COD 1541251).", "The MnSe₂ in the mixture lies 46 meV per atom below a measured form, which is in space group Pa-3 (COD 1010097).", "The Mn ions lie on a symmetry axis and, by a rough count from the net moment, may have their d level partly filled, and no run started from a Jahn–Teller distortion that alternates from ion to ion. So r²SCAN could have missed a gap that needs such a distortion, or an order of the orbitals or charges."]}, "run_times": {"relaxation_and_ground_state": ["The learned potential PET-OMat, first guess at the structure, which DFT may not use (14 atoms): 12 s on 4 vCPUs (Intel Xeon).", "r²SCAN single point, 5 runs (spin-polarised): from 9 s (14 atoms, 3×3×3 k-mesh) to 2.0 min (14 atoms, 7×7×7 k-mesh) on 4 vCPUs, summing to 5.5 min.", "r²SCAN single point, 4 runs (spin-polarised): from 17 s to 58 s (both of those: 28 atoms, 108 k-points, light settings) on 16 vCPUs, summing to 2.2 min.", "r²SCAN single point (28 atoms, 196 k-points, spin-polarised): 5 s on one H100 GPU.", "r²SCAN relaxation (14 atoms, 5×5×5 k-mesh, spin-polarised, 6 steps): 36 s on 4 vCPUs (AMD EPYC).", "r²SCAN relaxation, 3 runs (spin-polarised): from 36 s (28 atoms, 64 k-points, 5 steps) to 49 s (14 atoms, 7×7×7 k-mesh, 5 steps) on 16 vCPUs (AMD EPYC), summing to 2.1 min.", "r²SCAN single point with band energies (14 atoms, 7×7×7 k-mesh, bands at 47 k-points, spin-polarised): 4 s on one H100 GPU.", "Together these used 95 vCPU-minutes and 9 s of an H100."]}}